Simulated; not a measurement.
{"formula": "Sr6Bi2PN", "space_group": "P2_1/c", "property": "orbital make-up of the electronic states", "method": {"name": "r²SCAN+rVV10, with Löwdin's projections of the states", "program": "our DFT code", "known_error": "In our tests on 61 crystals, our DFT code and VASP agreed within 0.05 eV on a centre and 1 point on a share nine times in ten, but another choice of orbitals often changes a share by 10 to 60% of itself, and typically moves a centre by 0.1 eV, or by 0.3 for an early metal's d and 0.7 for a metal's p."}, "notes": ["Our DFT code projects the states on free atoms' orbitals, made orthogonal by Löwdin's method, and our own script averages over energy, so counts and shares are approximate.", "A shell's centre is the mean energy of the middle 80% of its filled states, over all its element's atoms, and its marks are the means around their 10% and 90% points. Its count includes its share of the bonds, so a formally empty shell has one too.", "What a shell has below the lowest energy that is counted, as in the 2s bands of N, O and F, is left out, so its count can be short.", "Energies are from the valence-band top, and states are counted down to −12 eV, or −17 for Bi 6s. A shell may have gaps between its marks, so its centre is a mean and needn't be a level. Weight in a distant band can pull a mark far out, and the centre too.", "The shares of the highest filled and the lowest empty state are means over any states that are degenerate with them. Those within 0.3 eV can differ, since a flatter band nearby can outweigh that state.", "The rest of the states lies in shells that aren't named, such as most elements' outer s, or in no orbital, as between the atoms. At the lowest empty state it is so large that the named shells are a poor description. Most metals' empty p shells aren't projected on, so their neighbours' counts and shares take in part of that weight.", "The empty d shell of Sr is projected on for the shares, and not for the counts.", "The d shell of Sr is wide enough to take in part of the neighbours' states, so its weight in the filled states can be too high.", "These states are calculated without spin–orbit coupling, which would split Bi 6p.", "The remaining notes are on the crystal's structure and ground state.", "Without spin–orbit coupling, the gap in r²SCAN+rVV10 of a compound of Pb, Bi or Po can be far wider than the real one, as it is in PbTe and Bi₂Te₃.", "With spin–orbit coupling a gap in r²SCAN+rVV10 is usually too narrow, so it needn't be nearer the real one than the gap without."], "values": {"filled_shells": {"Bi 6s": {"electrons_per_atom": 1.8, "centre_eV": -9.83, "lower_mark_eV": -9.9, "upper_mark_eV": -9.8}, "Bi 6p": {"electrons_per_atom": 4.9, "centre_eV": -1.29, "lower_mark_eV": -2.2, "upper_mark_eV": -0.7}, "P 3p": {"electrons_per_atom": 5.0, "centre_eV": -1.13, "lower_mark_eV": -2.3, "upper_mark_eV": -0.5}, "N 2p": {"electrons_per_atom": 4.9, "centre_eV": -1.26, "lower_mark_eV": -2.1, "upper_mark_eV": -0.6}}, "shares_within_0.3_eV_of_the_valence_band_top_percent": {"P 3p": 31, "Bi 6p": 27, "N 2p": 23, "Sr 4d": 16, "the rest": 4}, "shares_within_0.3_eV_of_the_conduction_band_bottom_percent": {"Sr 4d": 57, "Bi 6s": 9, "Bi 6p": 1, "P 3p": 1, "N 2p": 1, "the rest": 31}, "shares_of_the_highest_filled_state_percent": {"Bi 6p": 33, "P 3p": 29, "N 2p": 26, "Sr 4d": 9, "the rest": 3}, "shares_of_the_lowest_empty_state_percent": {"Bi 6s": 24, "Sr 4d": 11, "the rest": 64}}, "structure": {"cell": {"a": 7.683, "b": 7.71, "c": 13.352, "beta": 125.06}, "sites": [["Sr", "4e", 0.2099, 0.0097, 0.2639], ["Sr", "4e", 0.2535, 0.6971, 0.0289], ["Sr", "4e", 0.3319, 0.2235, 0.0277], ["Bi", "4e", 0.2552, 0.0298, 0.7502], ["P", "2a", 0, 0, 0], ["N", "2d", 0.5, 0, 0.5]], "relaxed_in": "r²SCAN+rVV10", "starting_structure": "a calculated one from the Alexandria database"}, "ground_state": {"method": "r²SCAN+rVV10", "program": "our DFT code", "energy_above_hull_meV_per_atom": 36, "magnetic_order": "none"}, "run_times": {"this_property": ["Our DFT code, r²SCAN+rVV10 single point with density of states, 2 runs (20 atoms, 48 k-points, 320-point k-mesh for the density of states): 79 to 82 s each on 16 vCPUs (AMD EPYC).", "Of these, the runs added for the analysis of the shells (methods run: r²SCAN+rVV10) used 21 vCPU-minutes.", "Of these, the runs added for the analysis of the band edges (methods run: r²SCAN+rVV10) used 22 vCPU-minutes.", "A calculation may also rest on runs that weren't added for it."]}}